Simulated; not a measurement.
{"formula": "Ca2AgAl6", "space_group": "C2/m", "property": "orbital make-up of the electronic states", "method": {"name": "r²SCAN, with Löwdin's projections of the states", "program": "our DFT code", "known_error": "In our tests on 61 crystals, our DFT code and VASP agreed within 0.05 eV on a centre and 1 point on a share nine times in ten, but another choice of orbitals often changes a share by 10 to 60% of itself, and typically moves a centre by 0.1 eV, or by 0.3 for an early metal's d and 0.7 for a metal's p."}, "notes": ["Our DFT code projects the states on free atoms' orbitals, made orthogonal by Löwdin's method, and our own script averages over energy, so counts and shares are approximate.", "A shell's centre is the mean energy of the middle 80% of its filled states, over all its element's atoms, and its marks are the means around their 10% and 90% points. Its count includes its share of the bonds, so a formally empty shell has one too.", "Energies are from the Fermi level, and states are counted down to −12 eV, or −17 for Al 3p. A shell may have gaps between its marks, so its centre is a mean and needn't be a level. Weight in a distant band can pull a mark far out, and the centre too.", "Densities of states are of both spins, and are converged to about 5%, except beside narrow peaks and in dips. Those at the Fermi level are averaged over about 0.1 eV, so beside a steep edge they take in its tail.", "The rest of the states lies in shells that aren't named, such as most elements' outer s, or in no orbital, as between the atoms. Most metals' empty p shells aren't projected on, so their neighbours' counts and shares take in part of that weight.", "The empty d shell of Ca is projected on for the shares, and not for the counts.", "The d shell of Ca is wide enough to take in part of the neighbours' states, so its weight at the Fermi level can be too high."], "structure": {"cell": {"a": 10.024, "b": 5.884, "c": 6.357, "beta": 103.92}, "sites": [["Ca", "4i", 0.3509, 0, 0.1334], ["Ag", "2a", 0, 0, 0], ["Al", "4i", 0.1188, 0, 0.6761], ["Al", "8j", 0.1338, 0.2687, 0.3421]], "relaxed_in": "r²SCAN", "starting_structure": "a calculated one from the Alexandria database"}, "values": {"filled_shells": {"Ag 4d": {"electrons_per_atom": 9.7, "centre_eV": -5.78, "lower_mark_eV": -6.4, "upper_mark_eV": -5.0}, "Al 3p": {"electrons_per_atom": 2.4, "centre_eV": -3.2, "lower_mark_eV": -7.3, "upper_mark_eV": -0.7}}, "states_at_the_fermi_level_per_eV_per_atom": 0.33, "mean_states_per_eV_per_atom_in_ranges_from_the_fermi_level": {"−1.5 to 0 eV": 0.39, "−0.3 to 0 eV": 0.38, "0 to 0.3 eV": 0.31, "0 to 1.5 eV": 0.39}, "shares_at_the_fermi_level_percent": {"Al 3p": 53, "Ca 3d": 25, "Ag 4d": 2, "the rest": 20}, "states_at_the_fermi_level_per_eV_per_atom_of_its_element": {"Ca 3d": 0.38, "Ag 4d": 0.072, "Al 3p": 0.26}}, "ground_state": {"method": "r²SCAN", "program": "our DFT code", "energy_above_hull_meV_per_atom": 60, "magnetic_order": "none"}, "notes_on_the_results": {"notes": ["Within 1.5 eV of the Fermi level the density of states, per eV and atom and averaged over about 0.1 eV, is highest (0.58) at the upper end of that range. Within 1.5 eV of the Fermi level it is lowest (0.30) at +0.15 eV."]}, "run_times": {"this_property": ["Our DFT code, r²SCAN single point with density of states, 2 runs (9 atoms, 294 k-points, 1,859-point k-mesh for the density of states): 21 to 24 s each on 16 vCPUs (AMD EPYC).", "Of these, the runs added for the analysis of the shells (methods run: r²SCAN) used 6.4 vCPU-minutes.", "Of these, the runs added for the analysis of the Fermi level (methods run: r²SCAN) used 5.6 vCPU-minutes.", "A calculation may also rest on runs that weren't added for it."]}}